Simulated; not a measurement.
{"formula": "Ho2Al", "space_group": "Pnma", "property": "surface energy and work function", "of": {"face": "(1 0 1)", "termination": "Ho, with Al at 0.37 Å and 2 Ho at 0.78 Å beneath it as cut"}, "method": {"name": "r²SCAN on a slab", "program": "our DFT code", "known_error": "In our r²SCAN tests, work functions were 0.2 eV too low on average and up to 0.7 (37 faces of 16 crystals), and five elements' mean surface energies within 21% of measurement; compounds' are untested."}, "notes": ["The surface stress is rough: in our test on one face of a metal, it went from 0.8 to 1.9 N/m with the mesh and the thickness.", "The cut breaks 20.8 Ho–Ho (3.34 to 3.80 Å) and 17.3 Ho–Al (3.03 to 3.52 Å) bonds per nm², for the two new faces together.", "The slab is bare and stoichiometric. A learned potential (PET-OMat) chose its cut and starting positions, from which r²SCAN relaxed it. A reconstruction may have been missed, and no other thickness was tried.", "The remaining notes are on the crystal's structure and ground state.", "Ho is calculated as trivalent, with its 4f electrons held in the core, so their moment and levels are left out. Its PAW file is pslibrary's, regenerated with an added f projector that was set by agreement with VASP."], "caution": "The crystal's structure or ground state is in some doubt; see the notes after the results.", "values": {"surface_energy_J_per_m2": 1.23, "work_function_eV": 3.39, "tensile_surface_stress_averaged_over_directions_N_per_m": 1.0, "outer_atoms_move_out_from_slab_middle_A": {"Ho": -0.07}}, "structure": {"cell": {"a": 6.509, "b": 5.059, "c": 9.363}, "sites": [["Ho", "4c", 0.026, 0.25, 0.2098], ["Ho", "4c", 0.1903, 0.25, 0.5732], ["Al", "4c", 0.2108, 0.25, 0.8969]], "relaxed_in": "r²SCAN", "starting_structure": "a calculated one from the Materials Project", "slab": {"atoms": 24, "thickness_A": 10.7, "surface_cell": {"a": 5.06, "b": 11.4, "gamma": 90.0}}}, "ground_state": {"method": "r²SCAN", "program": "our DFT code", "energy_above_hull_meV_per_atom": 0, "magnetic_order_without_4f_moments": "none"}, "notes_on_the_results": {"notes": ["Another cut of this face gives 1.25 J/m².", "The remaining notes are on the crystal's structure and ground state.", "Learned potentials relaxed some other structures of this formula and put them higher, and DFT didn't calculate them, so one may still be lower."]}, "run_times": {"this_property": ["The learned potential PET-OMat, first guess at the structure, which DFT may not use (12 atoms): 9 s on 4 vCPUs (AMD EPYC).", "The learned potential PET-OMat, screening and relaxations of candidate slabs, 3 runs (at most 112 atoms): from 37 s (1 face) to 3.4 min (14 faces) on 16 vCPUs (AMD EPYC), summing to 4.8 min.", "Our DFT code, r²SCAN relaxation in a fixed cell, 7 runs (cell with vacuum): from 35 s (24 atoms, 32 k-points, 5 steps) to 1.9 min (48 atoms, 16 k-points, 5 steps) on 16 vCPUs (AMD EPYC), summing to 8.0 min.", "Our DFT code, r²SCAN single point, 11 runs: from 13 s (12 atoms, 693 k-points) to 2.4 min (48 atoms, 36 k-points, cell with vacuum) on 16 vCPUs (AMD EPYC), summing to 7.9 min.", "Together these used 5.5 vCPU-hours.", "These runs were for 7 cuts of its faces together."]}}